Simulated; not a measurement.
{"formula": "Ag3Zn7Ga", "space_group": "P3m1", "property": "orbital make-up of the electronic states", "method": {"name": "r²SCAN, with Löwdin's projections of the states", "program": "our DFT code", "known_error": "In our tests on 61 crystals, our DFT code and VASP agreed within 0.05 eV on a centre and 1 point on a share nine times in ten, but another choice of orbitals often changes a share by 10 to 60% of itself, and typically moves a centre by 0.1 eV, or by 0.3 for an early metal's d and 0.7 for a metal's p."}, "notes": ["Our DFT code projects the states on free atoms' orbitals, made orthogonal by Löwdin's method, and our own script averages over energy, so counts and shares are approximate.", "A shell's centre is the mean energy of the middle 80% of its filled states, over all its element's atoms, and its marks are the means around their 10% and 90% points. Its count includes its share of the bonds, so a formally empty shell has one too.", "In our tests against measurement (in arXiv:1505.05245 and arXiv:2007.11150), r²SCAN put the d states of Zn and Cd 1.6 to 3.2 eV too high.", "Energies are from the Fermi level, and states are counted down to −12 eV, or −17 for Zn 3d, Ga 4s and Ga 4p. A shell may have gaps between its marks, so its centre is a mean and needn't be a level. Weight in a distant band can pull a mark far out, and the centre too.", "Densities of states are of both spins, and are converged to about 5%, except beside narrow peaks and in dips. Those at the Fermi level are averaged over about 0.1 eV, so beside a steep edge they take in its tail."], "caution": "Some of these results are doubtful; see the notes after them.", "values": {"filled_shells": {"Ag 4d": {"electrons_per_atom": 9.8, "centre_eV": -5.33, "lower_mark_eV": -6.7, "upper_mark_eV": -4.2}, "Zn 3d": {"electrons_per_atom": 10.0, "centre_eV": -7.88, "lower_mark_eV": -8.4, "upper_mark_eV": -7.3}, "Ga 4s": {"electrons_per_atom": 1.6, "centre_eV": -6.91, "lower_mark_eV": -10.1, "upper_mark_eV": -1.8}, "Ga 4p": {"electrons_per_atom": 3.4, "centre_eV": -3.95, "lower_mark_eV": -8.2, "upper_mark_eV": -0.8}}, "states_at_the_fermi_level_per_eV_per_atom": 0.26, "mean_states_per_eV_per_atom_in_ranges_from_the_fermi_level": {"−1.5 to 0 eV": 0.26, "−0.3 to 0 eV": 0.27, "0 to 0.3 eV": 0.26, "0 to 1.5 eV": 0.29}, "shares_at_the_fermi_level_percent": {"Ga 4p": 11, "Ag 4d": 3, "Ga 4s": 3, "Zn 3d": 2, "the rest": 81}, "states_at_the_fermi_level_per_eV_per_atom_of_its_element": {"Ag 4d": 0.03, "Zn 3d": 0.008, "Ga 4s": 0.088, "Ga 4p": 0.33}}, "structure": {"cell": {"a": 5.541, "c": 6.651}, "sites": [["Ag", "3d", 0.1663, 0.8337, 0], ["Zn", "1a", 0, 0, 0.3339], ["Zn", "3d", 0.5033, 0.4967, 0.3308], ["Zn", "3d", 0.8317, 0.1683, 0.663], ["Ga", "1b", "1/3", "2/3", 0.6644]], "relaxed_in": "r²SCAN", "starting_structure": "a calculated one from the Alexandria database"}, "ground_state": {"method": "r²SCAN", "program": "our DFT code", "energy_above_hull_meV_per_atom": 99, "magnetic_order": "none"}, "notes_on_the_results": {"notes": ["Within 1.5 eV of the Fermi level the density of states, per eV and atom and averaged over about 0.1 eV, is highest (0.34) at +1.15 eV. Within 1.5 eV of the Fermi level it is lowest (0.20) at −0.80 eV.", "The rest of the states lies in shells that aren't named, such as most elements' outer s, or in no orbital, as between the atoms. At the Fermi level it is so large that the named shells are a poor description. Most metals' empty p shells aren't projected on, so their neighbours' counts and shares take in part of that weight."]}, "run_times": {"this_property": ["Our DFT code, r²SCAN single point with density of states (11 atoms, 384 k-points, 1,960-point k-mesh for the density of states): 47 s on 16 vCPUs (Intel Xeon)."]}}